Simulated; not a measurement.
{"film": "TiSi2", "face": "C54-TiSi₂(111)", "precursor": "TiBr4", "co_reactants": ["SiH2I2"], "about": "A calculated cycle of thermal atomic layer deposition (ALD), in growth on one face of the film itself, so it says nothing of nucleation on another material. Its values are calculated, and use a measurement only where they say so. The precursor and the process may never have been tried, and volatility wasn't calculated. * marks an adsorbed species, (g) a gas and (s) a solid. Formulas show which atoms are joined, and no multiple bonds.", "caveat": "In rev-vdW-DF2's tests of this slab with Cl, CO and an adatom, a finer k-mesh than the energies' moved an energy of adsorption by up to 0.01 eV (1.1%), a wider cell (where the site was the same) by 0.006 eV (0.5%), and more held layers by 0.04 eV (3.5%), where the percentages are of those energies' mean size. The film is taken to be this form of the crystal, though it may grow in another, or be amorphous.", "series": ["Thermal ALD on C54-TiSi₂(111) with SiH2I2, in which the metal's precursor changes", "Thermal ALD on C54-TiSi₂(111) from TiBr4, in which the co-reactant changes", "Thermal ALD from TiBr4 and SiH2I2, in which the film or its face changes"], "conditions": "TiBr4 at 10 Pa for 2 s, then SiH2I2 at 100 Pa for 10 s, each followed by 5 s in vacuum.", "method": {"slab": "The slab was cut from the crystal at rev-vdW-DF2's lattice (a = 4.805, b = 8.267, c = 8.541 Å), and is 6.9 Å thick, with its lowest 42% of atoms held and Si outermost. In rev-vdW-DF2 it had the lowest surface energy of 26 endings of 9 low-index faces that aren't polar, each in its smallest cell, at chemical potentials midway between those of the film's equilibria with its two neighbouring solids.", "dft": "Plane-wave PAW DFT in our DFT code. Each adsorbed fragment and each step was calculated alone on a slab about 11 to 14 Å wide. Learned potentials proposed poses and paths, and rev-vdW-DF2 gave the structures and the adsorbates' harmonic vibrations. r²SCAN+rVV10, optB88-vdW and RPBE are single points on those. optB88-vdW is close kin to rev-vdW-DF2, so their agreement shows little. RPBE has no dispersion, and can leave a molecule unbound on those structures, which acts as a false barrier to its landing, so its kinetics means little for bulky precursors.", "network": "The steps were listed by rule: the loss of each ligand, the scissions of small fragments, chosen transfers of H and of ligands, and the ways to volatile products. A step outside that list may be faster. A metal complex or silane that any of our cycles doses is taken only in the pose in which it lands, even where a step makes it on the face. Some have a form that is lower by 0.2 to about 2 eV, so such a step can be far too slow.", "rates": "Harmonic transition-state theory, on the adsorbates' own modes less a saddle's lowest, with those under 50 cm⁻¹ raised to that, and ideal gases with their full entropy. There's no tunnelling, and equivalent paths count once. Diffusion and a molecule's landing in its adsorbed state are assumed to have no barrier. An atom joins or leaves a solid, with no barrier, as a bare adatom. On a flat face a lone one usually lies well above the solid, so the last ligand may leave more easily at a real step or island. A metal atom can also do so with one of the face's O, as at a kink, and in a further run with one halogen. Either can give etching, which may or may not be real. Where DFT's layers of a compound film's own elements, or of Al or Zn, gather into islands, atoms also pass straight between those and the solids, which can speed etching as well as growth, though a step's values are a lone adatom's. Other atoms first have to leave theirs.", "simulation": "Our own mean-field rate equations, with 15 sites a nm² and nothing fitted to measurements, ran from the clean face for up to 100 cycles. Residues can go on building up for thousands, so even a growth that isn't marked as still changing may later fall, or stop. By-products never return, one with a metal, Si or B but no C or H leaves no faster than its vapour pressure in that functional allows (where it isn't also a reactant, and the calculated solids and 100 Pa of O2 can make it up; RPBE's is often many powers of ten above the others', and can give false etching), and the face keeps its structure. In a cycle, residues stay on top and block the face, and a solid that their chemical potentials favour is only noted. The precursor was also run by itself, on the steps that all its cycles on this face share, and once more with its metal's carbides, nitrides, oxides and phosphides free to grow and one atomic layer of the film within reach. Any carbon of its own can also become graphite, with no barrier, in a third such run, and in no other. In those three its own O, and its N except on a nitride, are crowded as its other fragments are. No other solid has a surface of its own, so the model can miss the growth of an oxide that ends a real window. The cycles ended sooner only where they repeated exactly, or were very slow to integrate. Any others are marked as still changing if their deposit varied by over 5% plus 0.005 atoms a nm² in the last 30, unless they swing. A swing's mean can depend on the time steps. The metal and each calculated compound of the film's two elements can grow, with no barrier to nucleation or to mixing, though a bare metal atom reaches a compound only through its pure solid, and one atomic layer of the earlier film can react in each cycle, or in the whole of a reactant's run by itself. Many windows rest on that depth. Si or B that nothing takes up stays adsorbed, so its dose limits itself by assumption. Bare foreign adatoms that are under 1e-20 a site name no solid, unless the face also holds islands of them, or bare carbon chains. A gas whose solids weren't calculated is assumed to have another halide's vapour pressure: TiI3 takes TiBr3's and TiI4 takes TiBr4's. In rev-vdW-DF2 at 300 °C, 37 pairs of one metal's like chlorides, bromides and iodides, of which at least one was under 100 Pa, differed by a mean 0.8 powers of ten (6% of the free energy of vaporisation), and Mo's and Rh's fluorides by up to 4.", "crowding": "A fragment's binding weakens as in DFT's layers of it, or of one with the same two or more atoms other than H, and steeply beyond the densest, which a small cell can make too sharp for a large ligand. Any other, and NH3, is raised by the layer's spreading pressure times its van der Waals footprint, and if it's volatile by at most its binding. Any attraction in DFT's layers is left out, unless single atoms gather into islands. A gas with a calculated vapour pressure counts as volatile above 1e-4 Pa, a sharp switch that can itself start or stop the growth. Only this cycle's own layers lend their curves, so another cycle on this face may crowd the same fragment differently. A molecule that may lie on top of the layer takes almost no room, so one that evaporates slowly can pile up past a layer. A metal complex's saddle is raised as its reactants are, and any other by the mean of its two sides. There are no hydrogen bonds between unlike species, so NH3 and H2O are hindered too much. In 5678 of our rev-vdW-DF2 calculations of a fragment or a saddle in a layer of another, made after this rule was chosen, the mean rise was 0.52 eV, and 0.80 eV by this rule, whose mean error was 0.50 eV (77% of the rises' mean size). 40% of those layers were of O, CO, Cl or F, and 75% on pure metals. A full layer can jam, since a step's products need their whole size in it, which can give a false lack of growth. Growth can be very sensitive to those sizes: making one residue 7% smaller cut one cycle's a hundredfold, and giving fragments that differ only in H their own sizes, in place of one, moved some onsets by over 200 K, in several functionals alike. The model also assumes that H crowds only H, that bare metal atoms crowd only each other, that a co-reactant's own O, N, halogen, Si, B, Al or Zn species crowd only each other (but for O beside a halide or oxide precursor), and that all the rest crowd each other. In DFT's layers those groups do crowd each other. The assumption stands in for a real layer's defects and for reactions on top of it, so the groups' amounts can add up to more than a real face holds. One further run has a single group."}, "checks_against_measurements": ["This model missed our pass mark against published processes (70% of each outcome right, and temperatures within 50 K, better than guessing their median and 75% in order). So did an earlier version, whose cases guided its changes. It ran at its own doses, on flat faces, and is fitted to no case, but wasn't built blind to any. Growth counted, self-limited or not, at any temperature that the paper tried, unless one foreign solid stayed favoured. The figures are rev-vdW-DF2's. Its new cases are too few for a pass. Of 6 processes that grew the metal, it grew it in 3, but all of those are just old cases with one more dose. In 6 that grew an oxide or a nitride, it grew no metal, but nothing else either. For 7 precursors, its temperatures of decomposition were a mean 219 K from the published ones (42% of the absolute temperature; +162 K with its sign), or 120 K (23%; +40 K) if their carbon can become graphite, against 85 K for guessing their median. Many of the published ones are only upper bounds, and one is disputed. On the old cases, which are no test of the changes, it grew the metal in 19 of the 24 that did (RPBE in 4, and rev-vdW-DF2 in 2 if every adsorbate crowds every other), and wrongly in 3 of the 11 that didn't. It was off by 78 K (16%; +58 K) in 18 lowest reported temperatures of growth, against 47 K for guessing, and by 267 K (50%; +255 K) in 8 of decomposition, or 126 K (24%; +37 K) with graphite, against 86 K. Temperatures outside 50 to 650 °C count as those ends, and without graphite 9 of the 15 precursors didn't decompose below 650 °C. Most of the processes that grew the metal burn the ligands of Ru, Rh or Ir, and none confirms the model's growth from a chloride, or of a silicide or an aluminide.", "Against the tabulated enthalpies of 26 whole reactions of 12 precursors (halides, carbonyls and RuO₄), for each molecule of precursor, the mean absolute error was 1.57 eV (47% of the mean size) in rev-vdW-DF2, 1.59 (47%) in r²SCAN+rVV10, 1.94 (57%) in optB88-vdW and 1.76 (52%) in RPBE. Every one was too far uphill in every method, so the methods' spread doesn't show this error. VASP repeated three of them in all but RPBE, and was a further 0.05 to 0.36 eV uphill (2% to 13% of the error). In rev-vdW-DF2, 93 differences between them of over 0.3 eV (5.1 on average) were 15% off, and 95% had the right sign. So rev-vdW-DF2 missed our pass mark (0.5 eV and 15%). For 3 that burn two precursors' ligands, the mean absolute error was 5.53 eV (8.9% of the mean size) in rev-vdW-DF2, 4.46 (7.1%) in r²SCAN+rVV10, 5.67 (9.1%) in optB88-vdW and 4.88 (7.8%) in RPBE. So rev-vdW-DF2 missed our pass mark (the same).", "Against 15 barriers of small molecules on Ru, Rh, Ir and NiAl, derived from measurements (three are those of functionals that match molecular beams, one of them RPBE), the mean absolute error was 0.41 eV (46% of the mean size) in rev-vdW-DF2, 0.50 (55%) in r²SCAN+rVV10, 0.35 (39%) in optB88-vdW and 0.16 (18%) in RPBE. On average rev-vdW-DF2 put the 7 from the gas 0.56 eV (77%) too low, the 5 splittings on the surface 0.29 eV (31%) too low and the 3 recombinations 0.28 eV (22%) too high. In rev-vdW-DF2, 29 differences between them of over 0.2 eV (0.87 on average) were 58% off, and 86% had the right sign. So rev-vdW-DF2 missed our pass mark (0.2 eV and 25%, with differences under 50% off and 85% right in sign). RPBE met it. Trends between faces are barely tested. No measured case had a halogen, a precursor or a large ligand, or was on Mo or a silicide.", "Against 9 binding energies of H, O and small molecules on Ru, Rh and Ir, derived from measurements, the mean absolute error was 0.33 eV (29% of the mean size) in rev-vdW-DF2, 0.49 (43%) in r²SCAN+rVV10, 0.33 (29%) in optB88-vdW and 0.29 (25%) in RPBE. In rev-vdW-DF2, all of them were too strong. RPBE's error is mostly that of NH₃ and two alkanes, which it binds too weakly or not at all. In rev-vdW-DF2, 7 differences between them of over 0.2 eV (0.61 on average) were 25% off, and 100% had the right sign. So rev-vdW-DF2 missed our pass mark (0.2 eV and 25%, with differences under 50% off and 85% right in sign). Trends between faces are barely tested. No measured case had a halogen, a precursor or a large ligand, or was on Mo or a compound."], "this_network": {"fragments": 48, "steps": {"with a saddle": 53, "with no saddle on their lowest proposed path": 6, "with an estimated top": 6, "dropped, since a fragment of theirs falls apart by itself": 2, "left out for want of a value": 1}, "layers": 7, "left_out": ["SiHBr3* → SiHBr2* + Br*"]}, "how_steps_are_given": "Each functional's list is the reaction energy and the barrier (electronic, in eV), and log10 of the rate constant per second at 200, 300 and 400 °C. All are for the bare face, and count from reactants that lie apart, so crowding changes them. A rate is the constant times each reactant's coverage, and a landing's is for one site at its dose's pressure. The bonds and the prefactor are rev-vdW-DF2's, and the prefactor goes with the electronic barrier at 300 °C. The lists of fastest steps rank only scissions, chosen transfers and desorption, and not additions or most other reverse steps, which may be faster.", "cycle": {"simulation": "rev-vdW-DF2's at 400 °C", "outcome": "no growth of TiSi2", "route": "A closed route for one unit of film, which doesn't run at any useful rate. It's pieced together from the commonest steps in any of that simulation's cycles, with a preference for taking up a co-reactant and for ordinary by-products.", "net": {"reaction": "TiBr4(g) + 4 SiH2I2(g) → TiSi2(s) + 2 SiI2(g) + 4 HBr(g) + 4 HI(g)", "electronic energy, and free energy at 200, 300 and 400 °C with each gas at 1 bar, in eV": {"rev-vdW-DF2": [7.97, 4.55, 3.91, 3.28], "r²SCAN+rVV10": [9.12, 5.7, 5.06, 4.42], "optB88-vdW": [8.68, 5.26, 4.63, 3.99], "RPBE": [8.04, 4.62, 3.98, 3.35]}, "agreement": "The functionals agree on the sign at 300 °C, where they differ by up to 1.15 eV, or 26% of its mean size.", "by_other_methods": {"about": "Enthalpy at 298 K, partly from measurement. The gases and the solid's free atoms are in each method, in Gaussians, with rev-vdW-DF2's vibrations. The atoms condense by their elements' measured enthalpies of sublimation (CRC Handbook, 2000), and a compound forms from its elements in rev-vdW-DF2. It has no spin–orbit coupling, whose lowering of a heavy atom would put deposition further downhill. No rate or simulation uses it. Against the tabulated enthalpies of 12 reductions of gaseous halides and oxides by H₂, the mean absolute error was 0.46 eV (20% of the mean size) in ωB97M-V, 0.55 (23%) in ωB97M(2) and 0.35 (15%) in CCSD(T). So ωB97M-V missed our pass mark (0.5 eV and 15%). On the 26 reactions by which the slabs' methods were checked, the mean absolute error was 0.72 eV (21% of the mean size) in ωB97M-V, 0.85 (25%) in ωB97M(2) and 0.32 (9.4%) in CCSD(T). On the 3 that burn ligands, the mean absolute error was 1.68 eV (2.7% of the mean size) in ωB97M-V, 1.68 (2.7%) in ωB97M(2) and 0.32 (2.1%) in CCSD(T) (on the 1 that gave a value). No scored case had Rh or Ir.", "enthalpy_at_25_°C_eV": {"CCSD(T)": 7.56, "ωB97M-V": 7.0, "ωB97M(2)": 7.85}}}, "doses": [{"dose": "TiBr4", "sum": "TiBr4(g) + 2 Si* → TiSi2(s) + 4 Br*", "steps": [{"step": "TiBr4(g) → TiBr4*", "rev-vdW-DF2": [-0.99, 0.0, 3.6, 3.6, 3.5], "r²SCAN+rVV10": [-0.97, 0.0, 3.6, 3.6, 3.5], "optB88-vdW": [-0.98, 0.0, 3.6, 3.6, 3.5], "RPBE": [0.54, 0.54, -6.7, -5.5, -4.5]}, {"step": "TiBr4* → TiBr3* + Br*", "rev-vdW-DF2": [-0.23, 0.22, 10.1, 10.5, 10.8], "r²SCAN+rVV10": [-0.18, 0.26, 9.6, 10.1, 10.5], "optB88-vdW": [-0.14, 0.23, 10.0, 10.4, 10.7], "RPBE": [-0.25, 0.14, 10.9, 11.2, 11.4], "bonds_at_the_saddle": "Ti–Br 3.61 Å", "log10_prefactor": 12.5}, {"step": "TiBr3* → TiBr2* + Br*", "rev-vdW-DF2": [-0.04, 0.14, 10.8, 11.0, 11.2], "r²SCAN+rVV10": [-0.09, 0.12, 11.0, 11.2, 11.4], "optB88-vdW": [-0.06, 0.08, 11.4, 11.5, 11.6], "RPBE": [-0.25, 0.0, 13.0, 13.0, 12.9], "bonds_at_the_saddle": "Ti–Br 3.10 Å", "log10_prefactor": 12.3}, {"step": "TiBr2* → TiBr* + Br*", "rev-vdW-DF2": [0.16, 0.33, 8.8, 9.4, 9.8], "r²SCAN+rVV10": [0.17, 8.2, 8.9, 9.4], "optB88-vdW": [0.17, 0.33, 8.7, 9.4, 9.8], "RPBE": [0.02, 0.28, 9.3, 9.8, 10.2], "bonds_at_the_saddle": "Ti–Br 3.43 Å", "log10_prefactor": 12.3}, {"step": "TiBr* → Ti* + Br*", "rev-vdW-DF2": [1.04, 1.04, 1.9, 3.7, 4.9], "r²SCAN+rVV10": [1.01, 1.01, 2.1, 3.9, 5.1], "optB88-vdW": [1.09, 1.09, 1.4, 3.5, 4.8], "RPBE": [1.14, 1.14, 0.9, 3.1, 4.7], "bonds_at_the_saddle": "Ti–Br 4.14 Å", "log10_prefactor": 12.8}, {"step": "Ti* → Ti(s)", "reaction_energy_eV": {"rev-vdW-DF2": 0.23, "r²SCAN+rVV10": 0.38, "optB88-vdW": 0.22, "RPBE": 0.28}}, {"step": "1/2 Ti(s) + Si* → 1/2 TiSi2(s)", "times": "2", "reaction_energy_eV": {"rev-vdW-DF2": -1.08, "r²SCAN+rVV10": -1.14, "optB88-vdW": -1.0, "RPBE": -1.03}}]}, {"dose": "SiH2I2", "sum": "4 SiH2I2(g) + 4 Br* → 2 SiI2(g) + 4 HBr(g) + 4 HI(g) + 2 Si*", "steps": [{"step": "SiH2I2(g) → SiH2I2*", "times": "4", "rev-vdW-DF2": [-0.52, 0.0, 4.7, 4.6, 4.6], "r²SCAN+rVV10": [-0.5, 0.0, 4.7, 4.6, 4.5], "optB88-vdW": [-0.58, 0.0, 4.7, 4.6, 4.6], "RPBE": [-3.3, -2.4, -1.8]}, {"step": "SiH2I2* → SiHI2* + H*", "times": "4", "note": "Its lowest proposed path had no saddle. Any further barrier is the height of a pose on that path over the lowest one.", "rev-vdW-DF2": [-0.89, 0.0, 13.0, 13.1, 13.1], "r²SCAN+rVV10": [-0.86, 0.0, 13.0, 13.1, 13.1], "optB88-vdW": [-0.79, 0.0, 12.9, 12.7, 12.6], "RPBE": [-0.71, 0.0, 12.4, 12.3, 12.3], "log10_prefactor": 13.1}, {"step": "SiHI2* → SiI2* + H*", "times": "4", "rev-vdW-DF2": [-0.09, 0.31, 9.8, 10.3, 10.7], "r²SCAN+rVV10": [-0.11, 0.32, 9.8, 10.3, 10.7], "optB88-vdW": [-0.06, 0.32, 9.7, 10.2, 10.6], "RPBE": [-0.03, 0.26, 10.4, 10.8, 11.1], "bonds_at_the_saddle": "Si–H 2.27 Å", "log10_prefactor": 13.1}, {"step": "SiI2* → SiI* + I*", "times": "2", "rev-vdW-DF2": [-0.15, 0.41, 8.3, 9.1, 9.6], "r²SCAN+rVV10": [-0.12, 0.46, 7.8, 8.7, 9.3], "optB88-vdW": [-0.05, 0.4, 8.5, 9.2, 9.7], "RPBE": [-0.08, 0.35, 9.0, 9.7, 10.1], "bonds_at_the_saddle": "Si–I 3.45 Å", "log10_prefactor": 12.7}, {"step": "SiI2* → SiI2(g)", "times": "2", "rev-vdW-DF2": [2.22, 2.22, -5.4, -1.5, 1.2], "r²SCAN+rVV10": [2.44, 2.44, -7.7, -3.4, -0.4], "optB88-vdW": [2.17, 2.17, -4.9, -1.1, 1.6], "RPBE": [1.35, 1.35, 3.9, 6.2, 7.8], "log10_prefactor": 18.0}, {"step": "SiI* → Si* + I*", "times": "2", "rev-vdW-DF2": [-0.17, 8.3, 9.0, 9.5], "r²SCAN+rVV10": [-0.22, 0.37, 8.4, 9.1, 9.6], "optB88-vdW": [-0.22, 0.37, 8.5, 9.2, 9.6], "RPBE": [-0.16, 0.4, 8.1, 8.9, 9.4], "bonds_at_the_saddle": "Si–I 2.59 Å", "log10_prefactor": 12.4}, {"step": "Br* + H* → HBr*", "times": "4", "rev-vdW-DF2": [1.18, 1.18, 0.7, 2.8, 4.3], "r²SCAN+rVV10": [1.27, 1.27, -0.2, 2.1, 3.7], "optB88-vdW": [1.17, 1.18, 0.7, 2.9, 4.4], "RPBE": [0.99, 1.05, 2.1, 4.0, 5.4], "bonds_at_the_saddle": "Br–H 1.53 Å", "log10_prefactor": 13.2}, {"step": "HBr* → HBr(g)", "times": "4", "rev-vdW-DF2": [0.26, 0.26, 11.9, 12.3, 12.5], "r²SCAN+rVV10": [0.26, 0.26, 11.9, 12.3, 12.5], "optB88-vdW": [0.29, 0.29, 11.5, 12.0, 12.2], "RPBE": [-0.04, 0.0, 13.0, 13.1, 13.1], "log10_prefactor": 14.5}, {"step": "H* + I* → HI*", "times": "4", "rev-vdW-DF2": [1.28, 1.31, -0.8, 1.6, 3.3], "r²SCAN+rVV10": [1.35, 1.39, -1.6, 0.9, 2.7], "optB88-vdW": [1.29, 1.29, -0.6, 1.8, 3.4], "RPBE": [1.25, 1.25, 0.5, 2.9, 4.6], "bonds_at_the_saddle": "I–H 1.71 Å", "log10_prefactor": 13.1}, {"step": "HI* → HI(g)", "times": "4", "rev-vdW-DF2": [0.31, 0.31, 11.9, 12.3, 12.6], "r²SCAN+rVV10": [0.32, 0.32, 11.8, 12.3, 12.6], "optB88-vdW": [0.32, 0.32, 11.8, 12.3, 12.6], "RPBE": [-0.19, 0.0, 13.0, 13.1, 13.1], "log10_prefactor": 15.1}]}]}, "competing_reactions": {"fastest_steps_of_each_reactant_and_ligand": {"TiBr4*": [{"step": "TiBr4* → TiBr3* + Br*", "values": "as above"}, {"step": "TiBr4* + Si* → TiBr3* + SiBr*", "rev-vdW-DF2": [-0.18, 8.9, 9.5, 10.0], "r²SCAN+rVV10": [-0.07, 0.43, 7.9, 8.7, 9.3], "optB88-vdW": [-0.03, 0.41, 8.2, 8.9, 9.5], "RPBE": [-0.18, 0.23, 10.1, 10.5, 10.8], "bonds_at_the_saddle": "Ti–Br 2.56 Å, Br–Si 2.84 Å", "log10_prefactor": 12.5}, {"step": "TiBr4* → TiBr4(g)", "rev-vdW-DF2": [0.99, 0.99, 7.1, 8.7, 9.8], "r²SCAN+rVV10": [0.97, 0.97, 7.2, 8.9, 10.0], "optB88-vdW": [0.98, 0.98, 7.1, 8.8, 9.9], "RPBE": [-0.54, 0.0, 13.0, 13.1, 13.1], "log10_prefactor": 17.4}], "SiH2I2*": [{"step": "SiH2I2* → SiHI2* + H*", "values": "as above"}, {"step": "SiH2I2* → SiH2I2(g)", "rev-vdW-DF2": [0.52, 0.52, 11.8, 12.6, 13.1], "r²SCAN+rVV10": [0.5, 0.5, 12.0, 12.7, 13.1], "optB88-vdW": [0.58, 0.58, 11.2, 12.0, 12.6], "RPBE": [0.0, 13.0, 13.1, 13.1], "log10_prefactor": 17.1}, {"step": "SiH2I2* → SiH2I* + I*", "rev-vdW-DF2": [-0.97, 9.0, 9.6, 10.1], "r²SCAN+rVV10": [-0.92, 0.41, 8.4, 9.1, 9.7], "optB88-vdW": [-0.87, 0.41, 8.4, 9.2, 9.7], "RPBE": [-0.84, 0.25, 10.2, 10.6, 10.9], "bonds_at_the_saddle": "Si–I 2.80 Å", "log10_prefactor": 12.8}]}, "the_precursor_alone": {"about": "One dose and purge of the precursor on the clean face at 400 °C, in rev-vdW-DF2's simulation.", "gases_given_off_less_taken_up_per_nm2": {"TiBr3(g)": 1.5, "TiBr4(g)": -1.2}, "left_on_each_nm2": {"Si*": 5.3}, "one_of_its_routes": "1/3 TiSi2(s) + TiBr4(g) → 4/3 TiBr3(g) + 2/3 Si*", "steps": [{"step": "TiBr4(g) → TiBr4*", "values": "as above"}, {"step": "TiBr4* → TiBr3* + Br*", "values": "as above"}, {"step": "TiBr3* → TiBr3(g)", "times": "4/3", "rev-vdW-DF2": [2.2, 2.2, -5.3, -1.4, 1.3], "r²SCAN+rVV10": [1.97, 1.97, -2.8, 0.7, 3.1], "optB88-vdW": [2.09, 2.09, -4.1, -0.4, 2.2], "RPBE": [0.75, 0.75, 10.2, 11.4, 12.2], "log10_prefactor": 18.0}, {"step": "1/2 TiSi2(s) → 1/2 Ti(s) + Si*", "times": "2/3", "reaction_energy_eV": {"rev-vdW-DF2": 1.08, "r²SCAN+rVV10": 1.14, "optB88-vdW": 1.0, "RPBE": 1.03}}, {"step": "Ti(s) → Ti*", "times": "1/3", "reaction_energy_eV": {"rev-vdW-DF2": -0.23, "r²SCAN+rVV10": -0.38, "optB88-vdW": -0.22, "RPBE": -0.28}}, {"step": "Ti* + Br* → TiBr*", "times": "1/3", "rev-vdW-DF2": [-1.04, 0.0, 12.9, 12.8, 12.7], "r²SCAN+rVV10": [-1.01, 0.0, 12.9, 12.8, 12.7], "optB88-vdW": [-1.09, 0.0, 13.0, 13.0, 12.9], "RPBE": [-1.14, 0.0, 13.0, 13.1, 13.1], "bonds_at_the_saddle": "Ti–Br 4.14 Å", "log10_prefactor": 12.8}, {"step": "TiBr* + Br* → TiBr2*", "times": "1/3", "rev-vdW-DF2": [-0.16, 0.17, 10.6, 10.9, 11.2], "r²SCAN+rVV10": [-0.17, 0.22, 10.1, 10.5, 10.8], "optB88-vdW": [-0.17, 0.16, 10.7, 11.0, 11.2], "RPBE": [-0.02, 0.26, 9.7, 10.2, 10.5], "bonds_at_the_saddle": "Ti–Br 3.43 Å", "log10_prefactor": 12.4}, {"step": "TiBr2* + Br* → TiBr3*", "times": "1/3", "rev-vdW-DF2": [0.04, 0.18, 10.3, 10.7, 10.9], "r²SCAN+rVV10": [0.09, 0.2, 10.1, 10.5, 10.7], "optB88-vdW": [0.06, 0.15, 10.7, 11.0, 11.2], "RPBE": [0.25, 0.25, 10.3, 10.8, 11.0], "bonds_at_the_saddle": "Ti–Br 3.10 Å", "log10_prefactor": 12.2}]}, "by_thermodynamics": {"about": "Each reactant's most favourable overall reaction by itself or with the film, whatever its rate, among the calculated solids and this network's gases, by rev-vdW-DF2's free energy at 300 °C.", "TiBr4": "none", "SiH2I2": {"reaction": "1/2 TiSi2(s) + SiH2I2(g) → 2 Si(s) + 1/2 TiI4(g) + H2(g)", "electronic energy, and free energy at 200, 300 and 400 °C with each gas at 1 bar, in eV": {"rev-vdW-DF2": [-0.53, -0.57, -0.6], "r²SCAN+rVV10": [-0.32, -0.51, -0.55, -0.59], "optB88-vdW": [-0.55, -0.74, -0.78, -0.82], "RPBE": [-0.18, -0.37, -0.41, -0.44]}}}, "decomposition_in_the_gas": {"method": "Single points in Gaussian bases in our DFT code, on PBE0-D3(BJ) structures, for the single steps that a search with the learned potential OrbMol-v2 found likeliest. Saddles have transition-state theory's rates, and bonds that break without one a ceiling, from rejoining at every collision. The rates are for 10 Pa of the vapour in 100 Pa of N2, and are forward ones alone, so less is lost where the products rejoin. Surfaces, chains and routes of several steps aren't counted, and can be far faster. Against 5 measured rates of silanes' and aluminium alkyls' eliminations at high pressure, the rates were off by a mean factor of 18.1 in ωB97M-V, 19.8 in PBE0-D3(BJ) and 86.0 in r²SCAN-D4. As free-energy barriers, in ωB97M-V, 8 differences between them of over 0.2 eV (0.68 on average) were 29% off, and 100% had the right sign. So ωB97M-V missed our pass mark (tenfold, with differences under 50% off and 85% right in sign). No transition metal's rate was checked, nor the slowing at low pressure. These rates aren't in the simulation.", "TiBr4": {"fastest_at_400_°C": "TiBr4 → TiBr3 + Br", "doubts": ["Some of these results are doubtful; see the notes after them."], "log10 of a ceiling on the calculated channels' forward rate per second at 200, 300 and 400 °C": {"ωB97M-V": [-13.8, -9.1, -5.9], "PBE0-D3(BJ)": [-16.9, -11.6, -7.9], "r²SCAN-D4": [-20.5, -14.4, -10.3], "ωB97M(2)": [-18.9, -13.2, -9.3], "CCSD(T)": [-18.2, -12.6, -8.8]}, "notes_on_the_results": {"doubts": ["ωB97M-V's energy of TiBr4 → TiBr3 + Br is 44 kJ/mol below CCSD(T)'s 334 (both electronic), so the main value is unsure."]}}, "SiH2I2": {"fastest_at_400_°C": "SiH2I2 → SiHI + HI", "log10 of the calculated channels' forward rate per second at 200, 300 and 400 °C": {"ωB97M-V": [-13.2, -8.7, -5.7], "PBE0-D3(BJ)": [-14.2, -9.5, -6.2], "r²SCAN-D4": [-14.1, -9.3, -6.1], "ωB97M(2)": [-13.8, -9.3, -6.1], "CCSD(T)": [-13.5, -9.0, -5.8]}}}}, "simulated_growth": {"about": "Simulated every 25 °C. Growth is the metal's atoms a nm² in the last cycle, and counts from 0.15. It's unlimited, as in chemical vapour deposition, if it's over 30 or if a dose of the precursor by itself still deposits over a quarter as much after 200 to 1,900 s of it, on the shared steps, which lack any traps or routes that this cycle's add. That deposit may then still be changing, by tenfold or more. What one reactant deposits otherwise is named at about that share, and etching is a net loss of the metal. Such rates assume an endless supply of gas. Self-limited growth needn't be saturated, since the cycle may clear the residues that stop a reactant by itself. A window is where growth is self-limited, the metal's share of the deposit is within 9 at.% of the film's, the precursor doesn't go on depositing with its residues, and no foreign solid is named. One is named only if it's favoured at the end of every dose (in unlimited growth, of the precursor's), among the elements and the incomplete set of compounds, nearly all binary, that were calculated. The face also has to hold over one atom a nm² of each of its foreign elements, even if only in whole ligands, so a solid may be favoured within a window too. Of several, the one that gains most for each of its atoms is named, though another may be more stable. All four functionals put every checked deposition from a halide, a carbonyl or RuO4 too far uphill, by about half of its enthalpy's mean size, so a lack of growth, or etching, may be false even where they agree.", "doubt": "Near or below the simulated amounts of Si*, DFT's layers rebuild the face or react, so their saturation is unsure, and a real face may go on reacting.", "rev-vdW-DF2": {"outcomes": {"50 to 400 °C": "no growth of TiSi2", "425 to 525 °C": "etching", "550 to 650 °C": "etching; a dose converts or removes nearly all of the main solid within reach, so the amounts may depend on that assumed depth"}, "°C": [100, 150, 200, 250, 300, 350, 400], "Ti in a cycle": [0, 0, 0, 0, 0, -0.011, -0.088], "Si in a cycle": [0, 0, 0, 0, 0, -0.023, -0.18], "Ti from the precursor alone": [0, 0, 0, 0, -0.0091, "etches all within reach", "etches all within reach"], "still_changing_in_the_last_cycle": "225 °C", "at_400_°C_where_the_cycles_give_no_growth": {"left_on_each_nm2": {"Si*": 8.9}}}, "r²SCAN+rVV10": {"outcomes": {"50 to 350 °C": "no growth of TiSi2", "375 to 475 °C": "etching", "500 to 650 °C": "etching; a dose converts or removes nearly all of the main solid within reach, so the amounts may depend on that assumed depth"}, "°C": [100, 150, 200, 250, 300, 350, 400], "Ti in a cycle": [0, 0, 0, 0, 0, -0.092, -0.5], "Si in a cycle": [0, 0, 0, 0, -0.0064, -0.18, -1.0], "Ti from the precursor alone": [0, 0, 0, -0.022, "etches all within reach", "etches all within reach", "etches all within reach"], "at_350_°C_where_the_cycles_give_no_growth": {"left_on_each_nm2": {"Si*": 8.9, "Br*": 2.0}}}, "optB88-vdW": {"outcomes": {"50 to 375 °C": "no growth of TiSi2", "400 to 475 °C": "etching", "500 to 650 °C": "etching; a dose converts or removes nearly all of the main solid within reach, so the amounts may depend on that assumed depth"}, "°C": [100, 150, 200, 250, 300, 350, 400], "Ti in a cycle": [0, 0, 0, 0, -0.005, -0.036, -0.2], "Si in a cycle": [0, 0, 0, 0, -0.01, -0.071, -0.41], "Ti from the precursor alone": [0, 0, 0, 0, -0.022, "etches all within reach", "etches all within reach"], "still_changing_in_the_last_cycle": "200 °C", "at_375_°C_where_the_cycles_give_no_growth": {"left_on_each_nm2": {"Si*": 8.9}}}, "RPBE": {"outcomes": {"50 to 650 °C": "no growth of TiSi2"}, "°C": [100, 150, 200, 250, 300, 350, 400], "Ti in a cycle": [0, 0, 0, 0, 0, -0.0053, 0], "Si in a cycle": [0, 0, 0, -0.0066, 0.0058, 0.0084, 0.011], "Ti from the precursor alone": [0, 0, 0, 0, 0, 0, 0], "still_changing_in_the_last_cycle": "500 to 575 °C", "at_400_°C_where_the_cycles_give_no_growth": {"left_on_each_nm2": {"Si*": 8.8}}}, "rev-vdW-DF2, if every adsorbate crowds every other": {"50 to 650 °C": "no growth of TiSi2"}, "rev-vdW-DF2, if a metal atom can join or leave the film with one halogen, as at a kink": {"50 to 400 °C": "no growth of TiSi2", "425 to 525 °C": "etching", "550 to 650 °C": "etching; a dose converts or removes nearly all of the main solid within reach, so the amounts may depend on that assumed depth"}}, "one_simulated_cycle": {"about": "Cycle 4 of rev-vdW-DF2's simulation at 400 °C, on each nm². Only the largest amounts are given.", "doses": [{"dose": "TiBr4", "gases_given_off_less_taken_up": {"TiBr3(g)": 0.82, "TiBr4(g)": -0.74, "SiBr2(g)": 0.19}, "left_after_its_purge": {"Si*": 8.9, "Br*": 0.12}, "change_in_solids": {"TiSi2(s)": -0.09}}, {"dose": "SiH2I2", "gases_given_off_less_taken_up": {"SiH2I2(g)": -11, "H2(g)": 11, "SiI2(g)": 11, "I2(g)": 0.038, "SiBr2(g)": 0.034, "HBr(g)": 0.027, "I(g)": 0.019}, "left_after_its_purge": {"Si*": 8.9}, "change_in_solids": {}}]}, "simulated_window_up_to_400_°C": {"rev-vdW-DF2": "none", "r²SCAN+rVV10": "none", "optB88-vdW": "none", "RPBE": "none", "agreement": "No functional has one.", "rev-vdW-DF2, if every adsorbate crowds every other": "none", "rev-vdW-DF2, if the steps whose tops weren't found have no barrier": "none", "rev-vdW-DF2, if a metal atom can join or leave the film with one halogen, as at a kink": "none"}}